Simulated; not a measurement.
{"formula": "Ir3Ge7", "space_group": "Im-3m", "property": "surface energy and work function", "of": {"face": "(1 1 0)", "terminations": ["IrGe, with Ge at 1.00 Å beneath it as cut", "Ge, with IrGe2 at 1.54 Å beneath it as cut"]}, "method": {"name": "r²SCAN on a slab", "program": "dft", "known_error": "In our r²SCAN tests, work functions were 0.2 eV too low on average and up to 0.7 (37 faces of 16 crystals), and five elements' mean surface energies within 21% of measurement; compounds' are untested."}, "notes": ["The surface stress is rough: in our test on one face of a metal, it went from 0.8 to 1.9 N/m with the mesh and the thickness.", "The cut breaks 18.7 Ir–Ge (2.55 to 2.58 Å) and 7.5 Ge–Ge (2.91 Å) bonds per nm², for the two new faces together.", "The slab's two sides differ, so its energy and stress are their means, and any pair of numbers is in the order of the terminations.", "The slab is bare and stoichiometric. A learned potential (PET-OMat) chose its cut and starting positions, from which r²SCAN relaxed it, with its middle held. A reconstruction may have been missed, and no other thickness was tried.", "The values leave out spin–orbit coupling."], "structure": {"cell": {"a": 8.704}, "sites": [["Ir", "12e", 0.3398, 0, 0], ["Ge", "12d", 0.25, 0, 0.5], ["Ge", "16f", 0.1673, 0.1673, 0.1673]], "relaxed_in": "r²SCAN", "starting_structure": "a calculated one from the Materials Project", "slab": {"atoms": 40, "thickness_A": 12.3, "surface_cell": {"a": 7.54, "b": 7.54, "gamma": 109.5}}}, "values": {"mean_surface_energy_J_per_m2": 1.25, "work_function_eV": [4.74, 4.59], "mean_tensile_surface_stress_averaged_over_directions_N_per_m": 0.8, "outer_atoms_move_out_from_slab_middle_A": [{"Ge": 0.04, "Ir": -0.23}, {"Ge": -0.06}]}, "ground_state": {"method": "r²SCAN", "program": "dft", "energy_above_hull_meV_per_atom": 10, "magnetic_order": "none"}, "notes_on_the_results": {"notes": ["Another cut of this face gives 1.16 J/m².", "The remaining notes are on the crystal's structure and ground state.", "Spin–orbit coupling takes the ground state's density of states at the Fermi level from 0.07 to 0.13 per eV per atom."]}, "run_times": {"this_property": ["The learned potential PET-OMat, first guess at the structure, which DFT may not use (20 atoms): 8 s on 4 vCPUs (AMD EPYC).", "The learned potential PET-OMat, screening and relaxations of candidate slabs, 4 runs (at most 112 atoms): from 60 s (1 face) to 4.5 min (7 faces) on 16 vCPUs (AMD EPYC), summing to 8.1 min.", "r²SCAN relaxation in a fixed cell, 6 runs (cell with vacuum): from 43 s (40 atoms, 25 k-points, 8 steps) to 3.2 min (60 atoms, 15 k-points, 10 steps) on 16 vCPUs (AMD EPYC), summing to 11 min.", "r²SCAN single point, 9 runs: from 35 s (40 atoms, 64 k-points, cell with vacuum) to 2.7 min (20 atoms, 760 k-points) on 16 vCPUs, summing to 15 min.", "Together these used 8.9 vCPU-hours.", "These runs were for 6 cuts of its faces together."]}}